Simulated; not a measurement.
{"formula": "YSn2Te4", "space_group": "Cmcm", "property": "Bader charges", "method": {"name": "r²SCAN+rVV10, with Bader's analysis of the density", "program": "our DFT code", "known_error": "In our tests on over 100 crystals, our DFT code's and VASP's mean charges of an element differed by 0.01 e in the median, and by about 0.3 e at most, in perchlorates, where our DFT code's match a calculation with all the electrons."}, "notes": ["Sites are numbered by element in the order of the structure's list, and are given only where an element's atoms differ by 0.05 e or more.", "A Bader charge is not an oxidation state: in a salt it's usually smaller, and in an alloy it also counts how the atoms share the space.", "Our own script averages the atoms' charges, and gives any maximum of the density on a bond between two like atoms of a non-metal or metalloid to those atoms.", "Electrons between the atoms, as in an electride, count as an atom's unless the density has a maximum there.", "The values leave out spin–orbit coupling."], "structure": {"cell": {"a": 4.246, "b": 14.407, "c": 14.622}, "sites": [["Y", "4c", 0, 0.1085, 0.25], ["Sn", "8f", 0, 0.365, 0.0638], ["Te", "4a", 0, 0, 0], ["Te", "4c", 0, 0.457, 0.25], ["Te", "8f", 0, 0.2824, 0.6281]], "relaxed_in": "r²SCAN+rVV10", "starting_structure": "a calculated one from the Alexandria database"}, "values": {"mean_charges_e": {"Y": 1.83, "Sn": 0.77, "Te": -0.84}, "charges_of_unlike_sites_e": {"Te1": -0.74, "Te2": -0.92, "Te3": -0.86}, "mean_basin_volumes_Å3": {"Y": 17.6, "Sn": 23.6, "Te": 39.7}}, "ground_state": {"method": "r²SCAN+rVV10", "program": "our DFT code", "energy_above_hull_meV_per_atom": 86, "magnetic_order": "none"}, "run_times": {"this_property": ["Our DFT code, r²SCAN+rVV10 single point with Bader charges (14 atoms, 192 k-points): 34 s on 16 vCPUs (Intel Xeon)."]}}